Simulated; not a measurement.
{"series": "Atoms on a site of Pd, in monolayer PdSe₂", "what_changes": "what is put in", "about": "These values are gathered from the members' own records, and the series may have further members that aren't given here. A pair of members is compared in the methods that have both. The methods disagree on it if two put it in opposite orders, each by more than any stated margin, and it's otherwise too close to tell if one is within that margin. Signs are counted likewise. A percentage is null where the mean size is within the margin. Agreement between methods doesn't show that they're right.", "quantities": [{"quantity": "the neutral defect's formation energy, with every element from its own phase, in eV", "methods_and_checks": ["Plane-wave DFT, of single defects or pairs in free-standing monolayers, in cells of 72 to 252 sites at Γ, with no spin–orbit coupling. Each charge's lowest shape and spin was searched for, and charged cells are corrected to a lone defect. HSE06, r²SCAN+rVV10 and rev-vdW-DF2 are relaxed on their own lattices. The screened hybrid, whose exact exchange follows the sheet's screening, is a single point on HSE06's structure. X_Y is X on a site of Y, v a vacancy, ad an adatom and i an interstitial. The levels missed their lab check, by about 15% of the gap against 12 that were measured on substrates, and ordered those no better than chance. HSE06's type of doping was right in 24 of 26 cases. No formation energy was checked against a measurement."], "members": [{"member": "v_Pd", "note": "Its reservoir is a metal that HSE06 suits poorly.", "HSE06": 2.98, "r²SCAN+rVV10": 2.18, "rev-vdW-DF2": 1.88}, {"member": "Al_Pd", "note": "Its reservoir is a metal that HSE06 suits poorly. At the charge 0, r²SCAN+rVV10 has another shape or spin than HSE06, and rev-vdW-DF2 starts from that.", "HSE06": 1.14, "r²SCAN+rVV10": 0.63, "rev-vdW-DF2": 0.61}, {"member": "Si_Pd", "note": "Its reservoir is a metal that HSE06 suits poorly. At the charge 0 the same atoms were 0.2 eV lower as another defect, in r²SCAN+rVV10, which isn't counted.", "HSE06": 2.13, "r²SCAN+rVV10": 1.68, "rev-vdW-DF2": 1.45}, {"member": "Ca_Pd", "note": "Its reservoir is a metal that HSE06 suits poorly. The defect bends or strains the whole cell, so its energies depend on the cell's size, and a substrate would change them.", "HSE06": -1.68, "r²SCAN+rVV10": -2.29, "rev-vdW-DF2": -2.07}, {"member": "Ti_Pd", "note": "Its reservoir is a metal that HSE06 suits poorly.", "HSE06": -0.29, "r²SCAN+rVV10": -0.93, "rev-vdW-DF2": -0.73}, {"member": "V_Pd", "note": "Its reservoir is a metal that HSE06 suits poorly.", "HSE06": -0.28, "r²SCAN+rVV10": 0.22, "rev-vdW-DF2": 1.0}, {"member": "Cr_Pd", "note": "Its reservoir is a metal that HSE06 suits poorly.", "HSE06": -0.08, "r²SCAN+rVV10": -0.02, "rev-vdW-DF2": 0.66}, {"member": "Mn_Pd", "note": "Its reservoir is a metal that HSE06 suits poorly.", "HSE06": -0.09, "r²SCAN+rVV10": 0.02, "rev-vdW-DF2": 1.11}, {"member": "Fe_Pd", "note": "Its reservoir is a metal that HSE06 suits poorly. At the charge 0, r²SCAN+rVV10 has another shape or spin than HSE06, and rev-vdW-DF2 starts from that.", "HSE06": 0.78, "r²SCAN+rVV10": 0.88, "rev-vdW-DF2": 1.0}, {"member": "Co_Pd", "note": "Its reservoir is a metal that HSE06 suits poorly.", "HSE06": 0.51, "r²SCAN+rVV10": 0.59, "rev-vdW-DF2": 0.83}, {"member": "Ni_Pd", "note": "Its reservoir is a metal that HSE06 suits poorly.", "HSE06": 0.37, "r²SCAN+rVV10": 0.28, "rev-vdW-DF2": 0.24}, {"member": "Cu_Pd", "note": "Its reservoir is a metal that HSE06 suits poorly.", "HSE06": 1.19, "r²SCAN+rVV10": 0.94, "rev-vdW-DF2": 0.94}, {"member": "Zn_Pd", "note": "Its reservoir is a metal that HSE06 suits poorly.", "HSE06": 0.64, "r²SCAN+rVV10": 0.34, "rev-vdW-DF2": 0.37}, {"member": "Se_Pd", "note": "Its reservoir is a metal that HSE06 suits poorly.", "HSE06": 1.88, "r²SCAN+rVV10": 1.34, "rev-vdW-DF2": 1.15}, {"member": "Y_Pd", "note": "Its reservoir is a metal that HSE06 suits poorly.", "HSE06": -1.57, "r²SCAN+rVV10": -2.17, "rev-vdW-DF2": -1.81}, {"member": "Zr_Pd", "note": "Its reservoir is a metal that HSE06 suits poorly.", "HSE06": -1.09, "r²SCAN+rVV10": -1.68, "rev-vdW-DF2": -1.39}, {"member": "Nb_Pd", "note": "Its reservoir is a metal that HSE06 suits poorly.", "HSE06": 0.86, "r²SCAN+rVV10": 0.27, "rev-vdW-DF2": 0.48}, {"member": "Mo_Pd", "note": "Its reservoir is a metal that HSE06 suits poorly.", "HSE06": 1.95, "r²SCAN+rVV10": 1.9, "rev-vdW-DF2": 2.51}, {"member": "Ru_Pd", "note": "Its reservoir is a metal that HSE06 suits poorly.", "HSE06": 1.49, "r²SCAN+rVV10": 1.72, "rev-vdW-DF2": 2.03}, {"member": "Rh_Pd", "note": "Its reservoir is a metal that HSE06 suits poorly.", "HSE06": 0.53, "r²SCAN+rVV10": 0.75, "rev-vdW-DF2": 0.87}, {"member": "Ag_Pd", "note": "Its reservoir is a metal that HSE06 suits poorly.", "HSE06": 1.6, "r²SCAN+rVV10": 1.22, "rev-vdW-DF2": 1.15}, {"member": "Sn_Pd", "note": "Its reservoir is a metal that HSE06 suits poorly.", "HSE06": 1.08, "r²SCAN+rVV10": 0.6, "rev-vdW-DF2": 0.44}, {"member": "Hf_Pd", "note": "Its reservoir is a metal that HSE06 suits poorly.", "HSE06": -0.86, "r²SCAN+rVV10": -1.42, "rev-vdW-DF2": -1.17}, {"member": "Ta_Pd", "note": "Its reservoir is a metal that HSE06 suits poorly.", "HSE06": 1.19, "r²SCAN+rVV10": 0.58, "rev-vdW-DF2": 0.67}, {"member": "W_Pd", "note": "Its reservoir is a metal that HSE06 suits poorly. The defect bends or strains the whole cell, so its energies depend on the cell's size, and a substrate would change them.", "HSE06": 3.22, "r²SCAN+rVV10": 2.47, "rev-vdW-DF2": 2.29}, {"member": "Re_Pd", "note": "Its reservoir is a metal that HSE06 suits poorly.", "HSE06": 2.99, "r²SCAN+rVV10": 2.99, "rev-vdW-DF2": 3.28}, {"member": "Os_Pd", "note": "Its reservoir is a metal that HSE06 suits poorly.", "HSE06": 2.82, "r²SCAN+rVV10": 2.81, "rev-vdW-DF2": 2.99}, {"member": "Ir_Pd", "note": "Its reservoir is a metal that HSE06 suits poorly.", "HSE06": 1.46, "r²SCAN+rVV10": 1.44, "rev-vdW-DF2": 1.46}, {"member": "Pt_Pd", "note": "Its reservoir is a metal that HSE06 suits poorly.", "HSE06": -0.05, "r²SCAN+rVV10": -0.03, "rev-vdW-DF2": -0.01}], "agreement": {"margin": 0.1, "all methods": {"on_each_member's_sign": {"agree": 25, "disagree": 1, "too_close_to_tell": 3}, "on_each_pair's_order": {"agree": 327, "disagree": 50, "too_close_to_tell": 29}}, "r²SCAN+rVV10 against HSE06": {"on_each_member's_sign": {"agree": 25, "disagree": 1, "too_close_to_tell": 3}, "on_each_pair's_order": {"agree": 361, "disagree": 20, "too_close_to_tell": 25}, "mean_difference": -0.259, "mean_absolute_difference_as_percent_of_the_mean_size": 27.6, "mean_absolute_difference_in_changes_between_members_as_percent_of_their_mean_size": 26.5}, "rev-vdW-DF2 against HSE06": {"on_each_member's_sign": {"agree": 25, "disagree": 1, "too_close_to_tell": 3}, "on_each_pair's_order": {"agree": 332, "disagree": 49, "too_close_to_tell": 25}, "mean_difference": -0.0893, "mean_absolute_difference_as_percent_of_the_mean_size": 38.0, "mean_absolute_difference_in_changes_between_members_as_percent_of_their_mean_size": 43.1}}}, {"quantity": "the (+1/0) level, in eV above the middle of each method's own gap", "methods_and_checks": ["Plane-wave DFT, of single defects or pairs in free-standing monolayers, in cells of 72 to 252 sites at Γ, with no spin–orbit coupling. Each charge's lowest shape and spin was searched for, and charged cells are corrected to a lone defect. HSE06, r²SCAN+rVV10 and rev-vdW-DF2 are relaxed on their own lattices. The screened hybrid, whose exact exchange follows the sheet's screening, is a single point on HSE06's structure. X_Y is X on a site of Y, v a vacancy, ad an adatom and i an interstitial. The levels missed their lab check, by about 15% of the gap against 12 that were measured on substrates, and ordered those no better than chance. HSE06's type of doping was right in 24 of 26 cases. No formation energy was checked against a measurement."], "members": [{"member": "v_Pd", "note": "HSE06's gap is 2.21 eV.", "HSE06": -1.26, "screened hybrid": -1.21, "r²SCAN+rVV10": -1.11, "rev-vdW-DF2": -1.02}, {"member": "Al_Pd", "note": "HSE06's gap is 2.21 eV. At the charge 0, r²SCAN+rVV10 has another shape or spin than HSE06, and rev-vdW-DF2 starts from that.", "HSE06": 0.03, "screened hybrid": -0.07, "r²SCAN+rVV10": -0.13, "rev-vdW-DF2": -0.11}, {"member": "Si_Pd", "note": "HSE06's gap is 2.21 eV. At the charge 0 the same atoms were 0.2 eV lower as another defect, in r²SCAN+rVV10, which isn't counted.", "HSE06": -0.93, "screened hybrid": -0.86, "r²SCAN+rVV10": -0.88, "rev-vdW-DF2": -1.0}, {"member": "Ca_Pd", "note": "No such level was found in or near the gap."}, {"member": "Ti_Pd", "note": "HSE06's gap is 2.21 eV. At the charge +1 the carrier is lower when spread over the cell in r²SCAN+rVV10, where a higher state that holds it is counted.", "HSE06": -0.79, "screened hybrid": -1.03, "r²SCAN+rVV10": -1.26, "rev-vdW-DF2": -1.39}, {"member": "V_Pd", "note": "HSE06's gap is 2.21 eV.", "HSE06": -1.15, "r²SCAN+rVV10": -0.83, "rev-vdW-DF2": -0.59}, {"member": "Cr_Pd", "note": "No such level was found in or near the gap."}, {"member": "Mn_Pd", "note": "HSE06's gap is 2.21 eV.", "HSE06": -0.84, "screened hybrid": -0.68, "r²SCAN+rVV10": -0.55, "rev-vdW-DF2": -0.28}, {"member": "Fe_Pd", "note": "HSE06's gap is 2.21 eV. At the charge 0, r²SCAN+rVV10 has another shape or spin than HSE06, and rev-vdW-DF2 starts from that.", "HSE06": -0.91, "screened hybrid": -0.72, "r²SCAN+rVV10": -0.94, "rev-vdW-DF2": -0.87}, {"member": "Co_Pd", "note": "HSE06's gap is 2.21 eV.", "HSE06": -1.14, "screened hybrid": -1.2, "rev-vdW-DF2": -1.04}, {"member": "Ni_Pd", "note": "No such level was found in or near the gap."}, {"member": "Cu_Pd", "note": "HSE06's gap is 2.21 eV.", "HSE06": -0.89, "screened hybrid": -0.78, "r²SCAN+rVV10": -0.69, "rev-vdW-DF2": -0.58}, {"member": "Zn_Pd", "note": "HSE06's gap is 2.21 eV.", "HSE06": -1.32, "screened hybrid": -1.25, "r²SCAN+rVV10": -1.15, "rev-vdW-DF2": -1.04}, {"member": "Se_Pd", "note": "HSE06's gap is 2.21 eV.", "HSE06": -1.2, "screened hybrid": -1.14, "r²SCAN+rVV10": -1.09, "rev-vdW-DF2": -1.02}, {"member": "Y_Pd", "note": "HSE06's gap is 2.21 eV.", "HSE06": -0.16, "screened hybrid": -0.24, "r²SCAN+rVV10": -0.31, "rev-vdW-DF2": -0.28}, {"member": "Zr_Pd", "note": "HSE06's gap is 2.21 eV. At the charge +1, r²SCAN+rVV10 has another shape or spin than HSE06, and rev-vdW-DF2 starts from that. At the charge +1 the carrier is lower when spread over the cell in r²SCAN+rVV10, where a higher state that holds it is counted.", "HSE06": -1.42, "screened hybrid": -1.34, "r²SCAN+rVV10": -1.6, "rev-vdW-DF2": -1.53}, {"member": "Nb_Pd", "note": "HSE06's gap is 2.21 eV.", "HSE06": -0.64, "screened hybrid": -0.64, "r²SCAN+rVV10": -0.61, "rev-vdW-DF2": -0.52}, {"member": "Mo_Pd", "note": "HSE06's gap is 2.21 eV. At the charge +1, r²SCAN+rVV10 has another shape or spin than HSE06, and rev-vdW-DF2 starts from that.", "HSE06": -1.13, "r²SCAN+rVV10": -0.69, "rev-vdW-DF2": -0.08}, {"member": "Ru_Pd", "note": "HSE06's gap is 2.21 eV.", "HSE06": -1.3, "screened hybrid": -1.19, "r²SCAN+rVV10": -1.1, "rev-vdW-DF2": -0.97}, {"member": "Rh_Pd", "note": "No such level was found in or near the gap."}, {"member": "Ag_Pd", "note": "HSE06's gap is 2.21 eV.", "HSE06": -0.77, "screened hybrid": -0.71, "r²SCAN+rVV10": -0.65, "rev-vdW-DF2": -0.56}, {"member": "Sn_Pd", "note": "HSE06's gap is 2.21 eV.", "HSE06": -1.45, "screened hybrid": -1.4}, {"member": "Hf_Pd", "note": "HSE06's gap is 2.21 eV. The defect overlaps its images, so this value depends on the cell's size.", "HSE06": -1.41, "screened hybrid": -1.33}, {"member": "Ta_Pd", "note": "HSE06's gap is 2.21 eV.", "HSE06": -0.39, "screened hybrid": -0.43, "r²SCAN+rVV10": -0.46, "rev-vdW-DF2": -0.43}, {"member": "W_Pd", "note": "HSE06's gap is 2.21 eV.", "HSE06": -0.58, "screened hybrid": -0.6, "r²SCAN+rVV10": -0.67, "rev-vdW-DF2": -0.71}, {"member": "Re_Pd", "note": "HSE06's gap is 2.21 eV. At the charge +1, r²SCAN+rVV10 has another shape or spin than HSE06, and rev-vdW-DF2 starts from that.", "HSE06": -0.97, "screened hybrid": -0.98, "r²SCAN+rVV10": -0.91, "rev-vdW-DF2": -0.4}, {"member": "Os_Pd", "note": "HSE06's gap is 2.21 eV.", "HSE06": -1.13, "screened hybrid": -1.11, "rev-vdW-DF2": -0.96}, {"member": "Ir_Pd", "note": "HSE06's gap is 2.21 eV. At the charge +1, r²SCAN+rVV10 has another shape or spin than HSE06, and rev-vdW-DF2 starts from that.", "HSE06": -1.36, "screened hybrid": -1.28, "r²SCAN+rVV10": -1.17, "rev-vdW-DF2": -1.0}, {"member": "Pt_Pd", "note": "No such level was found in or near the gap."}]}, {"quantity": "the (0/-1) level, in eV above the middle of each method's own gap", "methods_and_checks": ["Plane-wave DFT, of single defects or pairs in free-standing monolayers, in cells of 72 to 252 sites at Γ, with no spin–orbit coupling. Each charge's lowest shape and spin was searched for, and charged cells are corrected to a lone defect. HSE06, r²SCAN+rVV10 and rev-vdW-DF2 are relaxed on their own lattices. The screened hybrid, whose exact exchange follows the sheet's screening, is a single point on HSE06's structure. X_Y is X on a site of Y, v a vacancy, ad an adatom and i an interstitial. The levels missed their lab check, by about 15% of the gap against 12 that were measured on substrates, and ordered those no better than chance. HSE06's type of doping was right in 24 of 26 cases. No formation energy was checked against a measurement."], "members": [{"member": "v_Pd", "note": "HSE06's gap is 2.21 eV.", "HSE06": 0.12, "screened hybrid": 0.13, "r²SCAN+rVV10": 0.19, "rev-vdW-DF2": 0.28}, {"member": "Al_Pd", "note": "HSE06's gap is 2.21 eV. At the charge 0, r²SCAN+rVV10 has another shape or spin than HSE06, and rev-vdW-DF2 starts from that.", "HSE06": 0.17, "screened hybrid": 0.15, "r²SCAN+rVV10": 0.02, "rev-vdW-DF2": 0.05}, {"member": "Si_Pd", "note": "HSE06's gap is 2.21 eV. At the charge 0 the same atoms were 0.2 eV lower as another defect, in r²SCAN+rVV10, which isn't counted. At the charge -1 the same atoms were 0.5 eV lower as another defect, in r²SCAN+rVV10's rough search, which isn't counted.", "HSE06": 1.28, "screened hybrid": 1.19, "r²SCAN+rVV10": 1.09, "rev-vdW-DF2": 1.05}, {"member": "Ca_Pd", "note": "HSE06's gap is 2.21 eV.", "HSE06": 1.27, "screened hybrid": 1.16, "rev-vdW-DF2": 1.04}, {"member": "Ti_Pd", "note": "HSE06's gap is 2.21 eV.", "HSE06": 0.67, "screened hybrid": 0.69, "r²SCAN+rVV10": 0.69, "rev-vdW-DF2": 0.69}, {"member": "V_Pd", "note": "HSE06's gap is 2.21 eV.", "HSE06": 1.32, "screened hybrid": 1.08, "r²SCAN+rVV10": 0.77, "rev-vdW-DF2": 0.47}, {"member": "Cr_Pd", "note": "HSE06's gap is 2.21 eV.", "HSE06": 1.33, "screened hybrid": 1.23, "r²SCAN+rVV10": 1.04, "rev-vdW-DF2": 0.85}, {"member": "Mn_Pd", "note": "HSE06's gap is 2.21 eV.", "HSE06": 1.35, "screened hybrid": 1.24, "r²SCAN+rVV10": 1.05, "rev-vdW-DF2": 0.71}, {"member": "Fe_Pd", "note": "HSE06's gap is 2.21 eV. At the charge 0, r²SCAN+rVV10 has another shape or spin than HSE06, and rev-vdW-DF2 starts from that. At the charge -1, r²SCAN+rVV10 has another shape or spin than HSE06, and rev-vdW-DF2 starts from that.", "HSE06": 1.17, "screened hybrid": 0.93, "rev-vdW-DF2": 0.64}, {"member": "Co_Pd", "note": "HSE06's gap is 2.21 eV.", "HSE06": 1.12, "screened hybrid": 1.13, "r²SCAN+rVV10": 1.09}, {"member": "Ni_Pd", "note": "HSE06's gap is 2.21 eV.", "HSE06": 1.08, "screened hybrid": 1.19, "r²SCAN+rVV10": 1.12}, {"member": "Cu_Pd", "note": "HSE06's gap is 2.21 eV.", "HSE06": 0.88, "screened hybrid": 0.94, "r²SCAN+rVV10": 0.87, "rev-vdW-DF2": 0.77}, {"member": "Zn_Pd", "note": "HSE06's gap is 2.21 eV. At the charge -1 the carrier is lower when spread over the cell in r²SCAN+rVV10, where a higher state that holds it is counted.", "HSE06": 1.46, "screened hybrid": 1.35, "r²SCAN+rVV10": 1.24}, {"member": "Se_Pd", "note": "HSE06's gap is 2.21 eV.", "HSE06": 1.33, "screened hybrid": 1.24, "r²SCAN+rVV10": 1.17, "rev-vdW-DF2": 1.07}, {"member": "Y_Pd", "note": "HSE06's gap is 2.21 eV.", "HSE06": 0.29, "screened hybrid": 0.29, "r²SCAN+rVV10": 0.22, "rev-vdW-DF2": 0.16}, {"member": "Zr_Pd", "note": "HSE06's gap is 2.21 eV.", "HSE06": 1.02, "screened hybrid": 0.92, "r²SCAN+rVV10": 0.85, "rev-vdW-DF2": 0.83}, {"member": "Nb_Pd", "note": "HSE06's gap is 2.21 eV. At the charge -1, r²SCAN+rVV10 has another shape or spin than HSE06, and rev-vdW-DF2 starts from that. At the charge -1 the same atoms were 0.3 eV lower as another defect, in HSE06, which isn't counted.", "r²SCAN+rVV10": 0.59, "rev-vdW-DF2": 0.49}, {"member": "Mo_Pd", "note": "HSE06's gap is 2.21 eV. At the charge -1, r²SCAN+rVV10 has another shape or spin than HSE06, and rev-vdW-DF2 starts from that.", "HSE06": 1.08, "screened hybrid": 1.0, "r²SCAN+rVV10": 0.57, "rev-vdW-DF2": 0.0}, {"member": "Ru_Pd", "note": "HSE06's gap is 2.21 eV.", "HSE06": 0.58, "screened hybrid": 0.48, "r²SCAN+rVV10": 0.37, "rev-vdW-DF2": 0.26}, {"member": "Rh_Pd", "note": "HSE06's gap is 2.21 eV.", "HSE06": 0.45, "screened hybrid": 0.36, "r²SCAN+rVV10": 0.26, "rev-vdW-DF2": 0.14}, {"member": "Ag_Pd", "note": "HSE06's gap is 2.21 eV.", "HSE06": 0.61, "screened hybrid": 0.67, "r²SCAN+rVV10": 0.67, "rev-vdW-DF2": 0.66}, {"member": "Sn_Pd", "note": "HSE06's gap is 2.21 eV. At the charge -1, r²SCAN+rVV10 has another shape or spin than HSE06, and rev-vdW-DF2 starts from that.", "HSE06": 1.39, "screened hybrid": 1.3, "r²SCAN+rVV10": 1.19, "rev-vdW-DF2": 1.07}, {"member": "Hf_Pd", "note": "HSE06's gap is 2.21 eV.", "HSE06": 1.03, "screened hybrid": 0.92, "r²SCAN+rVV10": 0.85, "rev-vdW-DF2": 0.84}, {"member": "Ta_Pd", "note": "HSE06's gap is 2.21 eV.", "HSE06": 0.67, "screened hybrid": 0.59, "r²SCAN+rVV10": 0.49, "rev-vdW-DF2": 0.45}, {"member": "W_Pd", "note": "HSE06's gap is 2.21 eV.", "HSE06": 0.85, "screened hybrid": 0.77, "r²SCAN+rVV10": 0.7, "rev-vdW-DF2": 0.67}, {"member": "Re_Pd", "note": "HSE06's gap is 2.21 eV.", "HSE06": 0.97, "screened hybrid": 0.84, "r²SCAN+rVV10": 0.68, "rev-vdW-DF2": 0.48}, {"member": "Os_Pd", "note": "HSE06's gap is 2.21 eV.", "HSE06": 0.64, "screened hybrid": 0.56, "r²SCAN+rVV10": 0.44, "rev-vdW-DF2": 0.33}, {"member": "Ir_Pd", "note": "HSE06's gap is 2.21 eV.", "HSE06": 0.33, "screened hybrid": 0.29, "r²SCAN+rVV10": 0.2, "rev-vdW-DF2": 0.13}, {"member": "Pt_Pd", "note": "No such level was found in or near the gap."}]}]}